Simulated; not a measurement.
{"formula": "CaNi12B6", "space_group": "R-3m", "property": "surface energy and work function", "of": {"face": "(1 0 -1 1)", "terminations": ["Ca, with 2 Ni at 0.71 Å beneath it as cut", "2 Ni, with Ni at 0.31 Å beneath it as cut"]}, "method": {"name": "r²SCAN on a slab", "program": "dft", "known_error": "In our r²SCAN tests, work functions were 0.2 eV too low on average and up to 0.7 (37 faces of 16 crystals), and five elements' mean surface energies within 21% of measurement; compounds' are untested."}, "notes": ["The slab has no spin, so any moment that Ni would take up at the face is left out.", "The surface stress is rough: in our test on one face of a metal, it went from 0.8 to 1.9 N/m with the mesh and the thickness.", "The cut breaks 26.0 Ca–Ni (3.06 to 3.23 Å), 26.0 Ni–Ni (2.48 to 2.57 Å), 11.6 Ni–B (2.02 Å) and 8.7 Ca–B (3.13 Å) bonds per nm², for the two new faces together.", "The slab's two sides differ, so its energy and stress are their means, and any pair of numbers is in the order of the terminations.", "The slab is bare and stoichiometric. A learned potential (PET-OMat) chose its cut and starting positions, from which r²SCAN relaxed it, with its middle held. A reconstruction may have been missed, and no other thickness was tried."], "values": {"mean_surface_energy_J_per_m2": 2.18, "work_function_eV": [3.26, 4.64], "mean_tensile_surface_stress_averaged_over_directions_N_per_m": 2.0, "outer_atoms_move_out_from_slab_middle_A": [{"Ca": -0.2}, {"Ni": -0.11}]}, "structure": {"cell": {"a": 9.448, "c": 7.328}, "sites": [["Ca", "3a", 0, 0, 0], ["Ni", "18g", 0.3689, 0, 0.5], ["Ni", "18h", 0.0897, 0.9103, 0.367], ["B", "18h", 0.1433, 0.8567, 0.6217]], "relaxed_in": "r²SCAN", "starting_structure": "a measured one from the Crystallography Open Database", "slab": {"atoms": 38, "thickness_A": 10.9, "surface_cell": {"a": 5.98, "b": 5.98, "gamma": 104.4}}}, "ground_state": {"method": "r²SCAN", "program": "dft", "energy_above_hull_meV_per_atom": 0, "magnetic_order": "none"}, "notes_on_the_results": {"notes": ["Another cut of this face gives 2.18 J/m²."]}, "run_times": {"this_property": ["The learned potential PET-OMat, first guess at the structure, which DFT may not use (19 atoms): 11 s on 4 vCPUs (AMD EPYC).", "The learned potential PET-OMat, screening and relaxations of candidate slabs, 4 runs: from 37 s (at most 112 atoms, 1 face) to 4.4 min (at most 112 atoms, 10 faces) on 16 vCPUs, summing to 9.6 min.", "r²SCAN relaxation in a fixed cell, 4 runs (cell with vacuum): from 33 s (38 atoms, 49 k-points, 4 steps) to 85 s (57 atoms, 35 k-points, 5 steps) on 16 vCPUs (AMD EPYC), summing to 4.4 min.", "r²SCAN single point, 8 runs: from 49 s (19 atoms, 1,200 k-points) to 2.5 min (57 atoms, 80 k-points, cell with vacuum) on 16 vCPUs (AMD EPYC), summing to 12 min.", "Together these used 6.8 vCPU-hours.", "These runs were for 4 cuts of its faces together."]}}